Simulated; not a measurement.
{"formula": "In2O3", "space_group": "Ia-3", "property": "a dopant's or impurity's charge states, levels and formation energy", "of": {"defect": "interstitial W"}, "series": ["Guests between the atoms in In2O3 (Ia-3)", "W between the atoms in different crystals"], "results": {"r²SCAN": {"method": {"name": "r²SCAN supercell at one k-point, searched from several starting structures in PBEsol, with more supplied afterwards, corrected for its size, and set against HSE06's band edges, with the energies of the states that are stable or nearly so from a larger supercell of 160 atoms", "program": "VASP 6.6.1 for the supercells and the alignment of the band edges, and our DFT code for the host's permittivities, gap in HSE06 and competing phases, with our own scripts for the search, the relaxations and the size correction", "known_error": "As it's run here, against 10 measured levels of interstitials (all in Si or Ge), this method was 0.08 eV off on average, or 7% of the gap (18% at worst), where guessing mid-gap is 27% off. Any that it didn't find in the gap (2) count as at its edge. That passed our mark. As it's run here, against 33 measured levels of 4d and 5d metals on a site (21 in Si or Ge), this method was 0.18 eV off on average, or 14% of the gap (35% at worst), and mostly too high, where guessing mid-gap is 26% off. Any that it didn't find in the gap (5) count as at its edge. That passed our mark. The tests of the method as it's run here weren't blind: the calculation, and our rules for which values count, were refined after results on those cases had been seen, though nothing was fitted to them. Formation energies were checked only for 8 interstitial 3d metals in Si, and were 0.43 eV (16%) from measured ones on average, and mostly too low.", "formation_energies": "They are VASP's, all lowered by 0.57 eV, which is our DFT code's difference from it on single points at a charge of +6, each with its own elements. That is because VASP's PAW files here are lighter. The codes' difference can change with the guest's valence and bonds, so at another charge most of that shift may not apply."}, "values": {"host_band_gap_in_HSE06_eV": 2.6, "stable_charges": [6, 5, 4, 3], "further_charges_may_be_stable": true, "transition_levels": [{"charges": "+6/+5", "above_valence_band_eV": 1.87, "below_conduction_band_eV": 0.73}, {"charges": "+5/+4", "above_valence_band_eV": 2.1}, {"charges": "+4/+3", "above_valence_band_eV": null, "below_conduction_band_eV": null}], "formation_energy_with_fermi_level_at_valence_band_top_eV": {"+6": -10.12, "+5": -8.25, "+4": -6.15, "+3": null}, "formation_energy_with_fermi_level_in_mid_gap_eV": -2.3, "growth_for_these_energies": {"favours_the_defect": "most", "chemical_potentials_from_elements_at_0_K_eV": {"W": -0.2}, "in_equilibrium_with": ["solid InO from Alexandria", "solid W₁₈O₄₉ from the Materials Project"]}, "unpaired_electrons": {"+6": 0, "+5": 1, "+4": 0}}, "bader_charges": {"method": "Bader's partition of r²SCAN's density in our DFT code, on VASP's structures and spins, in units of e. They are usually much smaller than formal charges.", "by_the_cell's_charge": {"+6": {"guest": 3.15, "nearest_neighbours": [{"element": "O", "count": 6, "mean_charge": -1.21, "in_the_perfect_crystal": -1.3}]}, "+5": {"guest": 3.13, "nearest_neighbours": [{"element": "O", "count": 6, "mean_charge": -1.22, "in_the_perfect_crystal": -1.3}]}, "+4": {"guest": 3.11, "nearest_neighbours": [{"element": "O", "count": 6, "mean_charge": -1.23, "in_the_perfect_crystal": -1.3}]}}}, "second_code": {"method": "Our DFT code repeated the stable states in r²SCAN as single points on VASP's structures and spins, with its own PAW files and its own energies of the elements. It then searched each for a lower electronic state, with the spin free and the atoms held. The structures, the band edges, any change in a larger supercell and any hydrogen-like estimate are taken from the first calculation, so those aren't checked.", "levels_above_valence_band": {"(+6/+5)": {"VASP_eV": 1.87, "dft_eV": 1.93, "difference_as_percent_of_the_gap": 2.1}, "(+5/+4)": {"VASP_eV": 2.1, "dft_eV": 2.13, "difference_as_percent_of_the_gap": 1.2}}, "formation_energy_from_the_elements_in_mid_gap": {"dft_eV": -2.5, "difference_as_percent": -29.7}, "search_by_charge": {"+6": "It found no state more than 0.05 eV lower.", "+5": "It found no state more than 0.05 eV lower.", "+4": "It found no state more than 0.05 eV lower."}}}, "HSE06": {"method": {"name": "HSE06 supercell at one k-point, with the atoms relaxed from where r²SCAN left them after a search in PBEsol, and from the structures that were supplied afterwards, and corrected for its size, with r²SCAN's changes of energy in a larger supercell of 160 atoms", "program": "Our DFT code, after the semilocal runs in VASP 6.6.1, with our own scripts for the search, the relaxations and the size correction", "known_error": "As it's run here, against 9 measured levels of interstitials (all in Si or Ge), this method was 0.13 eV off on average, or 12% of the gap (28% at worst), where guessing mid-gap is 26% off. Any that it didn't find in the gap (2) count as at its edge. That missed our pass mark, since it lacked over a fifth of the levels. It gave no value for 1 more. As it's run here, against 33 measured levels of 4d and 5d metals on a site (21 in Si or Ge), this method was 0.12 eV off on average, or 10% of the gap (32% at worst), and mostly too high, where guessing mid-gap is 26% off. Any that it didn't find in the gap (6) count as at its edge. That passed our mark. The tests of the method as it's run here weren't blind: the calculation, and our rules for which values count, were refined after results on those cases had been seen, though nothing was fitted to them."}, "values": {"host_band_gap_eV": 2.61, "stable_charges": null, "transition_levels": [{"charges": "+6/+4", "above_valence_band_eV": null, "below_conduction_band_eV": null}, {"charges": "+4/+3", "above_valence_band_eV": null, "below_conduction_band_eV": null}, {"charges": "+3/+2", "above_valence_band_eV": null, "below_conduction_band_eV": null}, {"charges": "+2/+1", "above_valence_band_eV": null, "below_conduction_band_eV": null}, {"charges": "+1/0", "above_valence_band_eV": null, "below_conduction_band_eV": null}]}}, "DD-RSH-CAM": {"method": {"name": "DD-RSH-CAM supercell at one k-point, with the atoms relaxed from where r²SCAN left them after a search in PBEsol, and from the structures that were supplied afterwards, and corrected for its size, with r²SCAN's changes of energy in a larger supercell of 160 atoms", "program": "Our DFT code, after the semilocal runs in VASP 6.6.1, with our own scripts for the search, the relaxations and the size correction", "known_error": "As it's run here, against 9 measured levels of interstitials (all in Si or Ge), this method was 0.23 eV off on average, or 20% of the gap (54% at worst), and mostly too high, where guessing mid-gap is 26% off. Any that it didn't find in the gap (2) count as at its edge. That missed our pass mark, since it lacked over a fifth of the levels. It gave no value for 1 more. As it's run here, against 31 measured levels of 4d and 5d metals on a site (21 in Si or Ge), this method was 0.17 eV off on average, or 13% of the gap (32% at worst), and mostly too high, where guessing mid-gap is 25% off. Any that it didn't find in the gap (6) count as at its edge. That passed our mark. It gave no value for 2 more. The tests of the method as it's run here weren't blind: the calculation, and our rules for which values count, were refined after results on those cases had been seen, though nothing was fitted to them."}, "values": {"stable_charges": null, "transition_levels": null}}}, "formation_energy_from_the_elements_in_mid_gap": {"about": "The guest comes from its element at 0 K, and any atom that it replaces returns to its own, so no compound limits their chemical potentials. The Fermi level is in the middle of HSE06's gap, and each method has its own lowest charge there. The elements have r²SCAN's structures and magnetic orders in each method, but for weak moments and moves worth under 0.05 eV, and any change that r²SCAN found in a larger supercell is added in each, unless the notes on HSE06 say otherwise. Unless it's noted otherwise, the r²SCAN and rev-vdW-DF2 values are VASP's, shifted by our DFT code's difference from it on single points in r²SCAN. The HSE06 value comes from the same code and supercells as its levels, with no dispersion forces. The rev-vdW-DF2 value comes from single points in VASP on r²SCAN's structures and spins, at each charge within 0.5 eV of the lowest in r²SCAN. HSE06's and rev-vdW-DF2's formation energies haven't been checked against measurements. HSE06's value rests on elemental W, and a hybrid is poorly suited to a metal with partly filled d bands. The shift of VASP's values is 0.57 eV downwards.", "r²SCAN": {"program": "VASP, shifted towards our DFT code", "charge": 6, "energy_eV": -2.5}, "HSE06": {"program": "our DFT code", "charge": 6, "energy_eV": -2.09, "by_charge_with_fermi_level_at_valence_band_top_eV": {"+6": -9.91}}, "rev-vdW-DF2": {"program": "VASP, shifted towards our DFT code", "charge": 6, "energy_eV": -2.41}, "agreement": {"on_the_sign": "they agree", "spread_eV": 0.41, "spread_as_percent_of_the_mean_size": 18}}, "explaining_quantities": {"about": "These are for the first supercell, and the charges that came out stable, except those whose energy is only an estimate. Each functional relaxes from the last one's structure, and stops once it's predicted to gain under 8 meV more (16 in r²SCAN, after its first step), so distances may be a few hundredths of an Å off its own minimum, or still the last one's. One k-point can split bonds that should be equal, by as much as 6% for a soft centre in a narrow gap, and so a splitting of that size doesn't show a real distortion. A guest's move off its site may be false too. Orbitals are Kohn–Sham ones at the supercell's one k-point, which misses the band edges, and count from that functional's own valence-band top with no correction for the cell's charge, so they aren't transition levels. The nearest atoms needn't all be bonded.", "host_band_edges_on_r²SCAN's_structure_with_the_mean_potentials_aligned": {"r²SCAN": {"valence_band_top_eV": 0.0, "conduction_band_bottom_eV": 1.66}, "HSE06": {"valence_band_top_eV": -0.75, "conduction_band_bottom_eV": 1.85}}, "host_static_permittivity_in_r²SCAN_principal_values": [10.5, 10.5, 10.5], "r²SCAN": {"moments_and_shares": "within VASP's atomic spheres", "by_charge": {"+6": {"nearest_atoms_Å": {"O": [1.87, 1.88, 1.9, 1.94, 2.01, 2.08]}, "largest_move_of_a_host_atom_Å": 3.38, "the_cell's_moment_μB": 0, "highest_filled_orbital": {"eV": -0.01, "percent_on_the_guest": 0}, "lowest_empty_orbital": {"eV": 2.27, "percent_on_the_guest": 5}}, "+5": {"nearest_atoms_Å": {"O": [1.87, 1.88, 1.9, 1.94, 2.02, 2.07]}, "largest_move_of_a_host_atom_Å": 3.39, "the_cell's_moment_μB": 1, "moment_on_the_guest_μB": 0.05, "highest_filled_orbital": {"eV": 2.22, "percent_on_the_guest": 6}, "lowest_empty_orbital": {"eV": 2.27, "percent_on_the_guest": 5}}, "+4": {"nearest_atoms_Å": {"O": [1.87, 1.89, 1.91, 1.93, 2.03, 2.06]}, "largest_move_of_a_host_atom_Å": 3.39, "the_cell's_moment_μB": 0, "highest_filled_orbital": {"eV": 2.22, "percent_on_the_guest": 5}, "lowest_empty_orbital": {"eV": 2.72, "percent_on_the_guest": 68}}}}, "HSE06": {"moments_and_shares": "Hirshfeld's and Voronoi's, in our DFT code", "by_charge": {"+6": {"is_settled": false, "nearest_atoms_Å": {"O": [1.86, 1.86, 1.89, 1.93, 2.02, 2.08]}, "largest_move_of_a_host_atom_Å": 3.37, "the_cell's_moment_μB": 0, "highest_filled_orbital": {"eV": -0.01, "percent_on_the_guest": 0}, "lowest_empty_orbital": {"eV": 3.25, "percent_on_the_guest": 2}}, "+4": {"is_settled": false, "nearest_atoms_Å": {"O": [1.85, 1.85, 1.85, 2.39]}, "largest_move_of_a_host_atom_Å": 0.93, "the_cell's_moment_μB": 0, "highest_filled_orbital": {"eV": 1.71, "percent_on_the_guest": 38}, "lowest_empty_orbital": {"eV": 3.33, "percent_on_the_guest": 4}}, "+3": {"is_settled": false, "nearest_atoms_Å": {"O": [1.95, 2.01, 2.05, 2.07, 2.16, 2.21]}, "largest_move_of_a_host_atom_Å": 0.77, "the_cell's_moment_μB": 1, "moment_on_the_guest_μB": 1.3, "highest_filled_orbital": {"eV": 2.92, "percent_on_the_guest": 2}, "lowest_empty_orbital": {"eV": 3.27, "percent_on_the_guest": 3}}}}, "DD-RSH-CAM": {"moments_and_shares": "Hirshfeld's and Voronoi's, in our DFT code", "by_charge": {"+6": {"is_settled": false, "nearest_atoms_Å": {"O": [1.84, 1.85, 1.88, 1.92, 2.01, 2.09]}, "largest_move_of_a_host_atom_Å": 3.36, "the_cell's_moment_μB": 0, "highest_filled_orbital": {"eV": -0.02, "percent_on_the_guest": 0}, "lowest_empty_orbital": {"eV": 4.39, "percent_on_the_guest": 1}}, "+3": {"is_settled": false, "nearest_atoms_Å": {"O": [1.95, 2.0, 2.03, 2.07, 2.14, 2.2]}, "largest_move_of_a_host_atom_Å": 0.74, "the_cell's_moment_μB": 1, "moment_on_the_guest_μB": 1.38, "highest_filled_orbital": {"eV": 3.47, "percent_on_the_guest": 2}, "lowest_empty_orbital": {"eV": 4.36, "percent_on_the_guest": 2}}}}}, "structure": {"host": {"relaxed_in": "r²SCAN", "relaxed_by": "our DFT code", "cell": {"a": 10.157}, "sites": [["In", "8a", 0, 0, 0], ["In", "24d", 0.2839, 0, 0.25], ["O", "48e", 0.0954, 0.1401, 0.6322]], "starting_structure": "a measured one from the Crystallography Open Database"}, "defect_in_r²SCAN": {"supercell_vectors_Å": [[0.0, 0.0, -10.157], [0.0, 10.157, 0.0], [10.157, 0.0, 0.0]], "the_16_nearest_atoms_from_the_guest_by_charge_Å": {"+6": [["O", 0.49, -1.13, -1.41], ["O", -1.45, -0.76, 0.91], ["O", 0.56, 1.2, 1.36], ["O", -1.41, 0.91, -0.98], ["O", 1.1, -1.31, 1.06], ["O", 1.14, 1.33, -1.11], ["In", 2.16, 0.01, 2.49], ["In", 2.21, -2.55, -0.34], ["In", 2.18, 2.58, 0.34], ["In", 2.23, 0.05, -2.58], ["In", -0.37, -2.21, 2.58], ["In", -2.58, -0.34, -2.23], ["In", -0.35, 2.27, -2.58], ["O", 3.45, 0.99, 1.1], ["O", 3.45, -0.95, -1.16], ["In", -0.37, 2.96, 2.46]], "+5": [["O", 0.49, -1.14, -1.41], ["O", -1.45, -0.77, 0.92], ["O", 0.56, 1.19, 1.37], ["O", -1.41, 0.91, -0.97], ["O", 1.1, -1.32, 1.06], ["O", 1.14, 1.33, -1.1], ["In", 2.15, 0.01, 2.5], ["In", 2.21, -2.55, -0.33], ["In", 2.19, 2.58, 0.34], ["In", 2.23, 0.05, -2.58], ["In", -0.38, -2.21, 2.58], ["In", -2.58, -0.35, -2.23], ["In", -0.35, 2.26, -2.58], ["O", 3.45, 0.99, 1.1], ["O", 3.45, -0.96, -1.15], ["In", -0.36, 2.95, 2.47]], "+4": [["O", 0.49, -1.14, -1.4], ["O", -1.45, -0.78, 0.92], ["O", 0.57, 1.19, 1.38], ["O", -1.41, 0.91, -0.95], ["O", 1.09, -1.33, 1.07], ["O", 1.13, 1.33, -1.1], ["In", 2.15, 0.01, 2.5], ["In", 2.19, 2.57, 0.35], ["In", 2.21, -2.56, -0.33], ["In", 2.23, 0.04, -2.58], ["In", -0.38, -2.22, 2.58], ["In", -2.57, -0.35, -2.23], ["In", -0.35, 2.26, -2.58], ["O", 3.45, 0.99, 1.1], ["O", 3.44, -0.96, -1.15], ["In", -0.36, 2.95, 2.47]]}}}, "notes": {"on all the methods": ["Charges from +6 to +2 were calculated, in a supercell of 80 atoms whose images lie 10.2 Å apart. There, at one mean-value k-point, away from Γ, VASP relaxed 79 defect structures with PBEsol, and then, with r²SCAN, the best at each charge that the defect held. A relaxation stops, often at its first step in the second functional, once it is predicted to gain under 4 meV more in the first or 8 meV in the second (16 after its first step), and that gain is counted. One that runs out of steps may have up to 50 meV left. The size correction (after Kumagai and Oba) uses a static permittivity of 10.5. Of the structures in PBEsol, 60 began from random places, at charges of +6, +5, +4, +3 and +2, and one of these came to no usable end. Where PBEsol left other forms near the best there, the lowest few were relaxed in r²SCAN too. That stage found no clearly lower state that is counted. Since the first supercell's size can decide between close structures, two more of them, at charges of +4 and +3, were relaxed in r²SCAN in a larger one too. No clearly lower state came of that. After all that, three more structures were supplied, since earlier runs suggested a lower state or a further stable charge. At +6 there was one that this study's own search had found and set aside, since atoms that it pushes outwards end in the far half of the first supercell. At +5 and +4 there were two that we had relaxed in PBEsol from a form that this study's own search had set aside. Each was relaxed in r²SCAN in the first supercell and, if it was sound there, in the larger one, which decides. That lowered r²SCAN's own state by 1.83 eV at +6, 1.07 eV at +5 and 0.53 eV at +4. A form that had been set aside was also relaxed in PBEsol at any nearby charges that the defect held, and was supplied there only if it then seemed likely to win. At +6 one In that has left its site ends 5.8 Å from the defect's centre in the first supercell. Such a form may be two defects that would part further in a crystal, and the size correction takes its charge as one point, so its energy is less sure than usual.", "But for what was supplied, only its likeliest places and some random ones were calculated, so a lower one may have been missed.", "A guest that takes a host atom's site, and leaves that atom between the others, can count as this defect too, but the search often misses such forms. The values aren't compared with those of the two as separate defects, which may cost less.", "Every value leaves out spin–orbit coupling, which in r²SCAN hardly changes the host's gap. It is strong in the 5d shell of W, so any level or spin that involves that shell is less sure.", "The host was relaxed with its symmetry kept. On a coarser k-mesh that both codes took, VASP's gap with the supercell's PAW files differs from our DFT code's in HSE06 by +0.003 eV (+0.1%), and in DD-RSH-CAM by −0.003 eV (−0.1%).", "DD-RSH-CAM's share of exact exchange comes from the electronic permittivity in r²SCAN, and wasn't made self-consistent. Fitted to the screening in the random-phase approximation on r²SCAN's bands, its inverse range is 1.40 Å⁻¹.", "The search can still miss a lower structure. In 91 settled defects of a random sample, twelve further random starting structures at each charge that they held lowered the least energy at some Fermi level by over 0.1 eV in 11, in r²SCAN's first supercell. The median of those falls was 0.4 eV (17% of the gap), and the largest 1.9 eV. Counting unstable charges too, 27 of 424 states fell by over 0.1 eV. This record's values include no such further random structures.", "To scale any error here, 0.1 eV is 3.8% of this crystal's gap in HSE06. The tests and other runs of ours that the methods' notes cite mostly used earlier builds of the programs."], "on r²SCAN": ["Aligned by the mean electrostatic potential, HSE06's valence-band top lies 0.75 eV below r²SCAN's, and its conduction-band bottom 0.19 eV above r²SCAN's, whose gap is 1.66 eV with the supercell's settings. Unless it is said below, a deep level stays put while those edges move, so its depth changes by that edge's shift.", "With r²SCAN, VASP also relaxed the states that are stable or nearly so in a larger supercell, of 160 atoms whose images lie 14.4 Å apart, and corrected them likewise. That changed their energies by +0.31 eV at +6, +0.28 eV at +5, +0.23 eV at +4, −0.44 eV at +3 and −0.33 eV at +2. The results include those changes, while the structures and the relaxation that follows a capture are the first cell's. Any other charge takes the change of the nearest one that was repeated. Counting from the valence-band top, the first cell alone gave (+6/+5) at 1.90 eV; (+5/+4) at 2.14 eV; (+4/+3) not settled; (+3/+2) not settled; (+2/+1) not settled; (+1/0) not settled. A still larger cell might move the formation energy by up to as much again, either way.", "The level (+4/+3) isn't settled: at a charge of +3, no state was found that holds its electron, but with a calculated band mass of 0.21 free-electron masses that would be bound too tightly for a hydrogen-like model. It isn't known whether the defect can turn negative. At a charge of +5 and +4 the electron has a wide orbital made of the band's own states, so that electron's energy is counted from the conduction-band bottom, and moves with it from r²SCAN to HSE06.", "At a charge of +4, it has 6 O at 1.87 to 2.06 Å, and one In atom has moved 3.4 Å away from it. At a charge of +5, with one unpaired electron, it has 6 O at 1.87 to 2.07 Å, and one In atom has moved 3.4 Å away from it. At a charge of +6, it has 6 O at 1.87 to 2.08 Å, and one In atom has moved 3.4 Å away from it.", "From its element at 0 K, whatever else that would form, it costs 0.20 eV less.", "The following capture's numbers are only for information, and aren't settled, since a carrier has a wide orbital, which so small a cell confines. At a charge of +5 the defect can capture a hole from the valence-band top, which frees 1.87 eV. The atoms then move, by 0.4 amu^½ Å in mass-weighted distance, and give 0.22 eV to phonons, so the emission peaks at 1.65 eV. Of that relaxation, 0.20 eV is the correction for the cell's size, mostly for the ions' polarisation beyond it. The motion and its forces are only those within the cell. They relax too little within the cell for the phonons' energy to be told from noise, but by a classical estimate the band is 0.25 eV wide at half its height at 300 K. As it came, that energy is 52 meV, for a Huang–Rhys factor of 4.2, which is only for information. The two states' parabolas cross 3.1 eV up, which is the classical barrier to capture without light. Any error in HSE06's gap passes into these energies.", "Where W has a partly filled d or f shell, its levels are less sure, since r²SCAN misplaces such a shell. At a charge of +6 the correction for the cell's size is 5.7 eV. It takes the charge as a point, and hasn't been tested here at so high a charge, so what rests on that state is less sure than usual.", "These further numbers aren't settled. By r²SCAN's own states, at +6, +5, +4, +3 and +2, (+3/+2) lies 0.04 eV inside the conduction band, and (+4/+3) lies 0.35 eV inside the conduction band. A carrier in a wide orbital is counted from its band edge there, and moves with it from r²SCAN to HSE06. The energy of so spread an electron depends on the cell. At its one k-point, the perfect crystal's lowest empty level lies 0.92 eV above the conduction-band bottom.", "Whether a charge more negative than +3 is stable isn't known, since that turns on an energy that this method can't give.", "These numbers aren't settled, and are only for information. With the Fermi level at the valence-band top, the formation energy came out at −3.80 eV or less at a charge of +3, −1.42 eV or less at +2, 1.08 eV or less at +1 and 3.66 eV or less at 0. A bound isn't a run's energy, but that of the next charge with a weakly bound carrier added.", "O₂ is taken as no richer than at 1000 K and 1 bar, and all else is at 0 K. With the Fermi level less than 1.69 eV above the valence-band top its energy is below zero, so it would form until it had pushed the Fermi level back.", "The size correction reaches 5.7 eV in the first supercell, so the energy at a charge of +6, +5 and +4 is less sure. The charge +5 is stable by only 0.11 eV, which is within this method's error, so it may not be stable at all. HSE06 often makes so wide a gap too narrow, by a few tenths of an eV or, in the widest, by over 2 eV, so levels may lie further from one edge or both than is given, and one just inside the true gap may be missed. The edges' error also passes into the formation energies of charged states, and of those with a shallow or localised carrier.", "The chemical potentials rest on energies at 0 K in r²SCAN, by our DFT code, of the elements, the host and any competing phases, each relaxed within its symmetry and searched for lower magnetic states in small cells. Those phases were picked from lists of known and predicted crystals by earlier calculations and learned potentials' estimates, so one may have been missed. Unmeasured cells that seem to be only the host with a little of the guest weren't counted.", "The potentials depend on a compound of which our lists have no measured structure. If it isn't really so stable, the defect would usually cost less.", "At a charge of +6, +5 and +4 it has in effect taken one In's site in the first supercell, so the atom without a site is the host's.", "Only the nearest neighbours are listed, so longer bonds may be left out."], "on HSE06": ["Our DFT code then relaxed the perfect cell and eleven of the defect's structures in HSE06, on the same lattice. The perfect cell's atoms hardly moved. The valence-band top and the gap of 2.61 eV are HSE06's by our DFT code for the crystal's own cell, whose atoms were relaxed likewise, but on a k-mesh and with its symmetry kept. That hardly changed the gap.", "A carrier is widely spread in the hybrid. Such an electron's level is less sure, and for interstitial 3d metals in Si has come out too shallow.", "At each structure's end our DFT code searched for a lower electronic state, with the net spin free. The atoms were held in that search, so it can miss a state that is lower only once they have moved. At a charge of +3 the state that counts is that search's, with one unpaired electron, and lies 0.07 eV below the state with three unpaired electrons from which the search began, which is part of its gain on relaxing.", "Last, this hybrid relaxed the defect straight from each supplied structure. At +6 that gave the state that counts, whose gain on relaxing is from there. At +5 and +4 that came to no usable end.", "With r²SCAN, VASP also relaxed the states that are stable or nearly so in a larger supercell, of 160 atoms whose images lie 14.4 Å apart, and corrected them likewise. That changed their energies by +0.31 eV at +6, +0.28 eV at +5, +0.23 eV at +4, −0.44 eV at +3 and −0.33 eV at +2. HSE06 wasn't run in that cell, and its energies at those charges are given the same changes. Any other charge takes the change of the nearest one that was repeated. But the hybrid's state takes −0.52 eV at +5 and −0.43 eV at +4 instead, which is r²SCAN's change for another of its structures or spins.", "As the Fermi level rises through the gap, the defect's charge seems to go from +6 to +4, then +3, then +2, then +1, then 0. (+6/+4) isn't settled: at a charge of +5, no state was found that holds its electron, but with a calculated band mass of 0.21 free-electron masses that would be bound too tightly for a hydrogen-like model. Whatever that state's energy, the charges +6 and +4 cross 2.21 eV above the valence-band top and 0.39 eV below the conduction-band bottom. The charge of +4 may not be stable at all, since the state at a charge of +5 may lie lower. (+4/+3) isn't settled, and came out 2.30 eV above the valence-band top and 0.31 eV below the conduction-band bottom. (+3/+2) isn't settled: at a charge of +2, a further electron may well be held like the one before it, but this method can't show by how much. (+2/+1) isn't settled: at a charge of +2, a further electron may well be held like the one before it, but this method can't show by how much. (+1/0) isn't settled: at a charge of +1, a further electron may well be held like the one before it, but this method can't show by how much. It isn't known whether the defect can turn negative.", "Counting from the valence-band top, the study from r²SCAN's energies, in the same gap, has (+6/+5) at 1.87 eV; (+5/+4) at 2.09 eV; (+4/+3) not settled; (+3/+2) not settled; (+2/+1) not settled; (+1/0) not settled. Not all of that study's levels are settled.", "At a charge of +4, it has 3 O at 1.85 Å, and one In atom has moved 0.9 Å away from it. At a charge of +3, with one unpaired electron and 57% of the atoms' spin on one W, it has 6 O at 1.95 to 2.21 Å, and one In atom has moved 0.8 Å away from it. At a charge of +6, it has 6 O at 1.86 to 2.08 Å, and one In atom has moved 3.4 Å away from it.", "The defect's own relaxation in HSE06 gained 0.19 eV at +6, 0.04 eV at +5, 0.09 eV at +4, 0.12 eV at +3 and 0.12 eV at +2. At a charge of +3 a carrier has a wide orbital, which in so small a cell gains up to 0.12 eV too much by exchange with itself, so it may be bound that much less.", "The following capture's numbers are only for information, and aren't settled, since its level isn't. At a charge of +3 the defect can capture a hole from the valence-band top, which frees 2.30 eV. Of that relaxation, 0.22 eV is the correction for the cell's size, mostly for the ions' polarisation beyond it. The motion and its forces are only those within the cell. By the forces that set off that motion, the phonons' mean energy is 36 meV, and so the Huang–Rhys factor is 22. That makes the band 0.39 eV wide at half its height in the cold, and 0.51 eV at 300 K. The two states' parabolas cross 0.72 eV up, which is the classical barrier to capture without light. Any error in HSE06's gap passes into these energies.", "Where W has a partly filled d or f shell, its levels are less sure, since its starting structures and spins come mostly from semilocal functionals, and a hybrid too can misplace such a shell. At a charge of +6 the correction for the cell's size is 4.6 eV. It takes the charge as a point, and hasn't been tested here at so high a charge, so what rests on that state is less sure than usual.", "These further numbers aren't settled. Another state at a charge of +2 isn't counted, since some of the charge is in a band. If it is counted, then by HSE06's own states, at +6, +5, +4, +3 and +2, (+3/+2) lies 0.03 eV inside the conduction band, and (+6/+5) lies 0.13 eV inside the conduction band. The energy of so spread an electron depends on the cell. At its one k-point, the perfect crystal's lowest empty level lies 0.93 eV above the conduction-band bottom, and the electron gains up to 0.12 eV by exchange with itself.", "HSE06 often makes so wide a gap too narrow, by a few tenths of an eV or, in the widest, by over 2 eV, so levels may lie further from one edge or both than is given, and one just inside the true gap may be missed.", "At a charge of +6 it has in effect taken one In's site in the first supercell, so the atom without a site is the host's.", "Only the nearest neighbours are listed, so longer bonds may be left out."], "on DD-RSH-CAM": ["Our DFT code then relaxed the perfect cell and eleven of the defect's structures in DD-RSH-CAM, on the same lattice. The perfect cell's atoms moved by up to 0.01 Å, which gained 0.03 eV, and the defect's structures were given the same moves beforehand. The valence-band top and the gap of 3.68 eV are DD-RSH-CAM's by our DFT code for the crystal's own cell, whose atoms were relaxed likewise, but on a k-mesh and with its symmetry kept. That hardly changed the gap. DD-RSH-CAM's share of exact exchange falls from 100% at short range to 23% at long range, which is the inverse of the crystal's electronic permittivity, and is half way between at 0.3 Å.", "At each structure's end our DFT code searched for a lower electronic state, with the net spin free. The atoms were held in that search, so it can miss a state that is lower only once they have moved. At a charge of +3 the state that counts is that search's, with one unpaired electron, and lies 0.04 eV below the state with three unpaired electrons from which the search began, which is part of its gain on relaxing.", "Last, this hybrid relaxed the defect straight from each supplied structure. At +6 that gave the state that counts, whose gain on relaxing is from there. At +5 and +4 that came to no usable end.", "With r²SCAN, VASP also relaxed the states that are stable or nearly so in a larger supercell, of 160 atoms whose images lie 14.4 Å apart, and corrected them likewise. That changed their energies by +0.31 eV at +6, +0.28 eV at +5, +0.23 eV at +4, −0.44 eV at +3 and −0.33 eV at +2. DD-RSH-CAM wasn't run in that cell, and its energies at those charges are given the same changes. Any other charge takes the change of the nearest one that was repeated. But the hybrid's state takes −0.52 eV at +5 and −0.43 eV at +4 instead, which is r²SCAN's change for another of its structures or spins.", "Its levels in DD-RSH-CAM aren't settled, since at a charge of +3 a carrier has a wide orbital, which in so small a cell gains up to 0.4 eV too much by exchange with itself.", "Counting from the valence-band top, the study from r²SCAN's energies, in HSE06's gap of 2.6 eV, has (+6/+5) at 1.87 eV; (+5/+4) at 2.09 eV; (+4/+3) not settled; (+3/+2) not settled; (+2/+1) not settled; (+1/0) not settled. That puts (+6/+5) 0.73 eV and (+5/+4) 0.51 eV below HSE06's conduction-band bottom. Not all of that study's levels are settled.", "These further numbers aren't settled. By DD-RSH-CAM's own states, at +6, +5, +4, +3 and +2, (+6/+3) lies 0.67 eV below the conduction-band bottom. The energy of so spread an electron depends on the cell. At its one k-point, the perfect crystal's lowest empty level lies 0.96 eV above the conduction-band bottom, and the electron gains up to 0.41 eV by exchange with itself.", "At a charge of +6 it has in effect taken one In's site in the first supercell, so the atom without a site is the host's."]}, "run_times": ["HSE06 single point, with a search for lower states, in our DFT code (80 atoms): 14 s on one H100.", "HSE06 relaxation, with a search for lower states, in our DFT code, 3 runs (80 to 81 atoms): 13 to 28 s each on one H200.", "HSE06 band edges of the host in our DFT code (40 atoms): 54 s on 16 vCPUs (AMD EPYC).", "HSE06 relaxation of the host's own cell in our DFT code (40 atoms): 105 s on 8 vCPUs (AMD EPYC).", "HSE06 band edges of the host in our DFT code (40 atoms): 225 s on 8 vCPUs (Intel Xeon).", "HSE06 relaxation, with a search for lower states, in our DFT code, 6 runs (81 atoms): 21 to 42 s each on one H100.", "DD-RSH-CAM single point, with a search for lower states, in our DFT code (80 atoms): 454 s on 8 vCPUs (AMD EPYC).", "DD-RSH-CAM relaxation, with a search for lower states, in our DFT code, 4 runs (80 to 81 atoms): 398 to 3,463 s each on 8 vCPUs (AMD EPYC, Intel Xeon).", "DD-RSH-CAM band edges of the host in our DFT code (40 atoms): 102 s on 16 vCPUs (AMD EPYC).", "DD-RSH-CAM relaxation of the host's own cell in our DFT code (40 atoms): 226 s on 8 vCPUs (Intel Xeon).", "DD-RSH-CAM band edges of the host in our DFT code (40 atoms): 318 s on 8 vCPUs (AMD EPYC).", "DD-RSH-CAM relaxation, with a search for lower states, in our DFT code, 7 runs (81 atoms): 36 to 78 s each on one H100.", "DD-RSH-CAM relaxation, with a search for lower states, in our DFT code (81 atoms): 50 s on one H200.", "HSE06 relaxation, with a search for lower states, in our DFT code, 3 runs (81 atoms): 510 to 1,043 s each on 8 vCPUs (AMD EPYC, Intel Xeon).", "HSE06 single point, with a search for lower states, in our DFT code (81 atoms): 545 s on 8 vCPUs (AMD EPYC).", "HSE06 single point of a reference in our DFT code (1 atoms): 19 s on 8 vCPUs (AMD EPYC).", "r²SCAN single point, with a search for lower states, in our DFT code, 4 runs (80 to 81 atoms): 42 to 105 s each on 8 vCPUs (AMD EPYC, Intel Xeon).", "r²SCAN single point of a reference in our DFT code (1 atoms): 4 s on 8 vCPUs (AMD EPYC)."]}